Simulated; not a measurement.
{"formula": "BiNiSc2O6", "space_group": "R3", "property": "electric field gradients and quadrupole couplings", "method": {"name": "r²SCAN+U (U = 2.4 eV on Ni)", "program": "our DFT code", "known_error": "In our tests on 74 crystals, none a known magnet or with a U, 83 quadrupole couplings lay typically 10% from the measured ones, but small ones can be far off, and in four salts with nearly degenerate d orbitals Fe's Mössbauer splittings were mostly 1.6 to 3 times too large."}, "notes": ["The gradients are for atoms at rest. Vzz is the tensor's principal value of largest size. A coupling is the size of eQVzz/h, for the isotope's tabulated quadrupole moment Q (Stone, IAEA, INDC(NDS)-0833, 2021, and for Bi arXiv:2503.19488). A site's number counts its element's sites in the structure's order. The gradients are calculated with harder PAW data than usual, which can change the gradients at elements other than Bi by about a tenth.", "Spin–orbit coupling is left out, which can move the gradients at and beside Bi. In our tests it moved some heavy elements' by next to nothing, and Bi's in Bi₂Se₃ by over half.", "The gradient at Ni is less sure than the known error says. In our repeats of gradients over 0.3 × 10²¹ V/m² that passed our other checks, our DFT code's and VASP's sizes differed by over a quarter at 17 of 48 sites of Ni and 12 of 44 of Ir, against 4% of all others.", "The gradients are those of the magnetic state, whose order, uneven filling of the orbitals or slight distortion can give a site a gradient or an asymmetry that the structure's symmetry forbids. Where it makes a site's atoms differ, the largest is given. An NQR line leaves out the hyperfine field of that order, which would split it.", "The remaining notes are on the crystal's structure and ground state.", "In our tests on oxides of divalent Mn or Ni, the gap in r²SCAN with a U was mostly too narrow, by up to 1.8 eV.", "r²SCAN+U can choose the wrong magnetic order, or give one to a crystal that really has none."], "caution": "The crystal's structure or ground state is in some doubt; see the notes after the results.", "structure": {"cell": {"a": 5.413, "c": 14.401}, "sites": [["Bi", "3a", 0, 0, 0], ["Ni", "3a", 0, 0, 0.4884], ["Sc", "3a", 0, 0, 0.2792], ["Sc", "3a", 0, 0, 0.7883], ["O", "9b", 0.0058, 0.6986, 0.886], ["O", "9b", 0.0279, 0.3, 0.389]], "relaxed_in": "r²SCAN+U (U = 2.4 eV on Ni)", "starting_structure": "a calculated one from the Alexandria database"}, "values": {"sites": {"Bi": {"Vzz_1e21_V_per_m2": 7.97, "asymmetry": 0.0, "Vzz_axis": "along c", "isotope": "209Bi", "quadrupole_coupling_size_MHz": 81.4, "highest_NQR_line_MHz": 13.6}, "Ni": {"Vzz_1e21_V_per_m2": 0.38, "asymmetry": 0.0, "isotope": "61Ni", "quadrupole_coupling_size_MHz": 1.47, "highest_NQR_line_MHz": 0.737}, "Sc1": {"Vzz_1e21_V_per_m2": 1.94, "asymmetry": 0.0, "isotope": "45Sc", "quadrupole_coupling_size_MHz": 10.3, "highest_NQR_line_MHz": 2.21}, "Sc2": {"Vzz_1e21_V_per_m2": 1.58, "asymmetry": 0.0, "isotope": "45Sc", "quadrupole_coupling_size_MHz": 8.42, "highest_NQR_line_MHz": 1.8}, "O1": {"Vzz_1e21_V_per_m2": 5.74, "asymmetry": 0.18, "isotope": "17O", "quadrupole_coupling_size_MHz": 3.55, "highest_NQR_line_MHz": 1.06}, "O2": {"Vzz_1e21_V_per_m2": 7.44, "asymmetry": 0.02, "isotope": "17O", "quadrupole_coupling_size_MHz": 4.6, "highest_NQR_line_MHz": 1.38}}}, "ground_state": {"method": "r²SCAN+U", "program": "our DFT code", "energy_above_hull_meV_per_atom": 114, "magnetic_order": "antiferromagnetic"}, "notes_on_the_results": {"notes": ["By Löwdin's projections, Bi's p orbital along the axis of Vzz holds 0.56 electrons, and the two across it 0.56 each on average. These counts move charge from anions to cations, so they compare only between sites with like neighbours, and to about 0.03 electron. In our tests an imbalance of under 0.2 electron followed the gradient poorly.", "The remaining notes are on the crystal's structure and ground state.", "The electrons with a U may settle in several states, and this is the lowest that a search found in this cell."]}, "run_times": {"this_property": ["Our DFT code, r²SCAN+U single point with electric field gradients (20 atoms, 400 k-points, spin-polarised, 800 eV cutoff): 76 s on 16 vCPUs (AMD EPYC).", "Our DFT code, r²SCAN+U single point (20 atoms, 400 k-points, spin-polarised): 83 s on 16 vCPUs (AMD EPYC).", "Together these used 42 vCPU-minutes."]}}